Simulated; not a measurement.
{"formula": "YbRhIn4", "space_group": "Pmma", "property": "orbital make-up of the electronic states", "method": {"name": "r²SCAN, with Löwdin's projections of the states", "program": "our DFT code", "known_error": "In our tests on 61 crystals, our DFT code and VASP agreed within 0.05 eV on a centre and 1 point on a share nine times in ten, but another choice of orbitals often changes a share by 10 to 60% of itself, and typically moves a centre by 0.1 eV, or by 0.3 for an early metal's d and 0.7 for a metal's p."}, "notes": ["Our DFT code projects the states on free atoms' orbitals, made orthogonal by Löwdin's method, and our own script averages over energy, so counts and shares are approximate.", "A shell's centre is the mean energy of the middle 80% of its filled states, over all its element's atoms, and its marks are the means around their 10% and 90% points. Its count includes its share of the bonds, so a formally empty shell has one too.", "Energies are from the Fermi level, and states are counted down to −12 eV, or −17 for Yb 5d, In 5s and In 5p. A shell may have gaps between its marks, so its centre is a mean and needn't be a level. Weight in a distant band can pull a mark far out, and the centre too.", "Densities of states are of both spins, and are converged to about 5%, except beside narrow peaks and in dips. Those at the Fermi level are averaged over about 0.1 eV, so beside a steep edge they take in its tail.", "The rest of the states lies in shells that aren't named, such as most elements' outer s, or in no orbital, as between the atoms. Most metals' empty p shells aren't projected on, so their neighbours' counts and shares take in part of that weight.", "The d shell of Yb is wide enough to take in part of the neighbours' states, so its weight in the filled states and at the Fermi level can be too high.", "These states are calculated without spin–orbit coupling, which would split In 5p and Yb 4f.", "The remaining notes are on the crystal's structure and ground state.", "r²SCAN binds trivalent Yb too weakly, by about 0.6 eV for each Yb atom beyond its usual error, and divalent YbCl₂ by 0.4, in our tests against measurement. It also puts Yb's filled 4f levels too high, which narrows the gap of a compound of divalent Yb or closes it."], "structure": {"cell": {"a": 8.622, "b": 4.255, "c": 7.408}, "sites": [["Yb", "2e", 0.25, 0, 0.3978], ["Rh", "2e", 0.25, 0, 0.803], ["In", "2a", 0, 0, 0], ["In", "2f", 0.25, 0.5, 0.0677], ["In", "4j", 0.0638, 0.5, 0.6843]], "relaxed_in": "r²SCAN", "starting_structure": "a calculated one from the Materials Project"}, "values": {"filled_shells": {"Yb 5d": {"electrons_per_atom": 1.7, "centre_eV": -3.26, "lower_mark_eV": -7.5, "upper_mark_eV": -0.6}, "Yb 4f": {"electrons_per_atom": 13.8, "centre_eV": -0.28, "lower_mark_eV": -0.4, "upper_mark_eV": -0.2}, "Rh 4d": {"electrons_per_atom": 8.4, "centre_eV": -2.58, "lower_mark_eV": -4.1, "upper_mark_eV": -1.2}, "In 5s": {"electrons_per_atom": 1.0, "centre_eV": -5.9, "lower_mark_eV": -8.9, "upper_mark_eV": -2.4}, "In 5p": {"electrons_per_atom": 2.0, "centre_eV": -3.25, "lower_mark_eV": -7.5, "upper_mark_eV": -0.7}}, "states_at_the_fermi_level_per_eV_per_atom": 0.4, "mean_states_per_eV_per_atom_in_ranges_from_the_fermi_level": {"−1.5 to 0 eV": 1.99, "−0.3 to 0 eV": 6.49, "0 to 0.3 eV": 0.23, "0 to 1.5 eV": 0.38}, "shares_at_the_fermi_level_percent": {"Yb 4f": 49, "In 5p": 28, "Yb 5d": 9, "Rh 4d": 8, "In 5s": 4, "the rest": 2}, "states_at_the_fermi_level_per_eV_per_atom_of_its_element": {"Yb 5d": 0.22, "Yb 4f": 1.19, "Rh 4d": 0.2, "In 5s": 0.022, "In 5p": 0.17}}, "ground_state": {"method": "r²SCAN", "program": "our DFT code", "energy_above_hull_meV_per_atom": 26, "magnetic_order": "none"}, "notes_on_the_results": {"notes": ["Within 1.5 eV of the Fermi level the density of states, per eV and atom and averaged over about 0.1 eV, is highest (10.53) at −0.25 eV. It stays above half of that from −0.38 to −0.18 eV. Within 1.5 eV of the Fermi level it is lowest (0.19) at +0.30 eV."]}, "run_times": {"this_property": ["Our DFT code, r²SCAN single point with density of states (12 atoms, 160 k-points, 1,152-point k-mesh for the density of states): 52 s on 16 vCPUs (AMD EPYC)."]}}